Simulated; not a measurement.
{"formula": "EuMo2Ge2N", "space_group": "P4/mmm", "property": "relaxed structure and formation energy", "method": {"name": "r²SCAN", "program": "dft", "known_error": "On alloys and other crystals with few anions or none in our tests, it missed measured formation enthalpies by 0.05 eV per atom and volumes by 1.5% on average. Its competing phases and elements may have used any of our builds. Put on one zero, their energies agreed within 0.13 meV per atom in nine of ten, but about one magnetic run in fifty ended in another state."}, "notes": ["A learned potential took the relaxation's first steps, and DFT finished it. No distortion of lower symmetry was looked for, except any that an order of spins or orbitals brings, so the crystal may be unstable against one.", "The hull is built from a list of measured and predicted phases of these elements, in the same method. Most of those were relaxed by a learned potential and then loosely by DFT, which in a few left the potential's cell as it was.", "In our tests the cohesive energies of 22 transition metals missed by 0.4 eV per atom on average, and a compound carries its elements' errors in proportion.", "The states at the Fermi level are averaged over about 0.1 eV.", "Our list of phases has no other structure of this formula, so none was compared.", "r²SCAN puts Eu's filled 4f levels too high, which narrows the gap of a compound of divalent Eu or closes it, and its volume can be 5% too small. It also binds trivalent Eu too weakly, by about 0.6 eV for each Eu atom beyond its usual error, in our test against measurement.", "r²SCAN can choose the wrong magnetic order in a metal."], "values": {"formation_energy_eV_per_atom": -0.553, "energy_above_hull_meV_per_atom": 4, "cohesive_energy_eV_per_atom": 4.88, "band_gap_eV": 0.0, "states_at_fermi_level_per_eV_per_atom": 0.64, "unenhanced_sommerfeld_coefficient_mJ_per_K2_per_mol_of_atoms": 1.51, "density_g_per_cm3": 8.46, "volume_Å3_per_atom": 16.46, "magnetic_order": "ferromagnetic", "kind_of_order_is_decided_in_this_method": true, "net_moment_μB_per_formula_unit": 6.44, "dimensions_of_bonding": 3, "is_polar": false, "nearest_neighbours_Å": {"Mo–N": 2.08, "Ge–Ge": 2.44, "Eu–N": 2.85}, "neighbours": {"Eu": "2 N at 2.85 Å (180° apart), 8 Ge at 3.19 Å and 8 Mo at 3.53 Å", "Mo": "2 N at 2.08 Å (180° apart), 4 Ge at 2.64 Å, 4 Mo at 2.94 Å and 4 Eu at 3.53 Å", "Ge": "1 Ge at 2.44 Å, 4 Mo at 2.64 Å and 4 Eu at 3.19 Å", "N": "4 Mo at 2.08 Å and 2 Eu at 2.85 Å [NMo₄Eu₂ octahedron]"}, "lowest_mixture_of_other_formulas": [{"formula": "Mo3Ge", "space_group": "Pm-3n", "share_of_atoms": 0.311, "formation_energy_eV_per_atom": -0.155, "structure_is_from": "the Materials Project"}, {"formula": "Eu3Mo2N6", "space_group": "I4/mmm", "share_of_atoms": 0.306, "formation_energy_eV_per_atom": -1.102, "structure_is_by_analogy": true}, {"formula": "EuGe2", "space_group": "P-3m1", "share_of_atoms": 0.25, "formation_energy_eV_per_atom": -0.608, "structure_is_from": "the Materials Project"}, {"formula": "MoGe2", "space_group": "Pnma", "share_of_atoms": 0.133, "formation_energy_eV_per_atom": -0.144, "structure_is_from": "the Materials Project"}], "energy_above_that_mixture_meV_per_atom": 4}, "structure": {"cell": {"a": 4.165, "c": 5.695}, "sites": [["Eu", "1a", 0, 0, 0], ["Mo", "2e", 0, 0.5, 0.5], ["Ge", "2h", 0.5, 0.5, 0.2143], ["N", "1b", 0, 0, 0.5]], "relaxed_in": "r²SCAN", "before_relaxation": {"source": "a calculated one, made by putting other elements into a structure from the Materials Project or the Crystallography Open Database and relaxing it with the learned potential PET-OMat", "space_group": "P4/mmm", "cell": {"a": 4.18, "c": 5.769}, "sites": [["Eu", "1a", 0, 0, 0], ["Mo", "2e", 0, 0.5, 0.5], ["Ge", "2h", 0.5, 0.5, 0.2173], ["N", "1b", 0, 0, 0.5]]}}, "notes_on_the_results": {"notes": ["The formation energy is relative to distorted bcc Eu (antiferromagnetic in r²SCAN), bcc Mo, diamond Ge and N₂ molecules."]}, "run_times": {"relaxation_and_ground_state": ["The learned potential PET-OMat, first guess at the structure, which DFT may not use (6 atoms): 10 s on 4 vCPUs (AMD EPYC).", "r²SCAN single point, 11 runs (spin-polarised): from 6 s (6 atoms, 96 k-points) to 4.9 min (24 atoms, 216 k-points) on 4 vCPUs, summing to 8.9 min.", "r²SCAN single point, 3 runs (spin-polarised, light settings): from 10 s (12 atoms, 256 k-points) to 44 s (24 atoms, 216 k-points) on 16 vCPUs (AMD EPYC), summing to 65 s.", "r²SCAN relaxation (6 atoms, 392 k-points, spin-polarised, 5 steps): 23 s on 4 vCPUs (Intel Xeon Platinum 8488C).", "r²SCAN relaxation, 2 runs (spin-polarised): 27 s (12 atoms, 432 k-points, 3 steps) and 91 s (24 atoms, 216 k-points, 4 steps) on 16 vCPUs (AMD EPYC).", "r²SCAN single point with band energies (6 atoms, 864 k-points, bands at 207 k-points, spin-polarised): 19 s on 4 vCPUs (Intel Xeon 6975P-C).", "Together these used 88 vCPU-minutes."]}}